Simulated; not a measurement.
{"formula": "Zr2TiPt9", "space_group": "P4/mmm", "property": "electric field gradients and quadrupole couplings", "method": {"name": "r²SCAN", "program": "dft", "known_error": "These runs use's own PAW data, which differ from the ground state's."}, "notes": ["The gradients are for atoms at rest. Vzz is the tensor's principal value of largest size. A coupling is the size of eQVzz/h, for the isotope's tabulated quadrupole moment Q (Stone, IAEA, INDC(NDS)-0833, 2021). A site's number counts its element's sites in the structure's order.", "Spin–orbit coupling is left out, which can move the gradients at and beside Pt. In our tests it moved some heavy elements' by next to nothing, and Bi's in Bi₂Se₃ by over half."], "caution": "Some of these results are doubtful; see the notes after them.", "structure": {"cell": {"a": 3.99, "c": 11.967}, "sites": [["Zr", "2g", 0, 0, 0.3304], ["Ti", "1a", 0, 0, 0], ["Pt", "1c", 0.5, 0.5, 0], ["Pt", "2e", 0, 0.5, 0.5], ["Pt", "2h", 0.5, 0.5, 0.3305], ["Pt", "4i", 0, 0.5, 0.1606]], "relaxed_in": "r²SCAN", "starting_structure": "a calculated one from the Alexandria database"}, "values": {"sites": {"Zr": {"Vzz_1e21_V_per_m2": 0.1, "asymmetry": 0.0, "isotope": "91Zr", "quadrupole_coupling_size_MHz": 0.406, "highest_NQR_line_MHz": 0.122}, "Ti": {"Vzz_1e21_V_per_m2": -0.04}, "Pt1": {"Vzz_1e21_V_per_m2": -9.01, "asymmetry": 0.0, "Vzz_axis": "along c"}, "Pt2": {"Vzz_1e21_V_per_m2": -10.0, "asymmetry": 0.22, "Vzz_axis": "at right angles to c"}, "Pt3": {"Vzz_1e21_V_per_m2": -10.4, "asymmetry": 0.0, "Vzz_axis": "along c"}, "Pt4": {"Vzz_1e21_V_per_m2": -9.49, "asymmetry": 0.1, "Vzz_axis": "at right angles to c"}}}, "ground_state": {"method": "r²SCAN", "program": "dft", "energy_above_hull_meV_per_atom": 14, "magnetic_order": "none"}, "notes_on_the_results": {"notes": ["By Löwdin's projections in the DFT code, Pt2's d orbitals hold 8.99 electrons, and dxy + dx²−y² − (dxz + dyz)/2 − dz² is −0.02, with z along the axis of Vzz; Pt3's d orbitals hold 8.98 electrons, and dxy + dx²−y² − (dxz + dyz)/2 − dz² is −0.01, with z along the axis of Vzz; Pt4's d orbitals hold 8.98 electrons, and dxy + dx²−y² − (dxz + dyz)/2 − dz² is −0.01, with z along the axis of Vzz. These counts move charge from anions to cations, so they compare only between sites with like neighbours, and to about 0.03 electron. A positive imbalance makes Vzz more positive, but uneven p orbitals, which aren't counted, often outweigh it.", "The gradient at Pt1, Pt2, Pt3 and Pt4 is what is left of large parts that cancel.", "At Zr and Ti, a coarser mesh of k-points may change the gradient by up to a quarter, or by 0.04 × 10²¹ V/m² where it is small.", "We haven't compared a gradient at Pt1, Pt2, Pt3 and Pt4 with measurement, so the known error doesn't cover it.", "At Ti the asymmetry comes out as 0.00, and 49Ti's coupling and highest NQR line as 0.228 and 0.049 MHz. Only Vzz is given as a value, and it shows only that the gradient is near zero, since in a metal so small a one may be mostly the k-mesh's noise."]}, "run_times": {"this_property": ["r²SCAN single point with electric field gradients (12 atoms, 968 k-points): 87 s on 4 vCPUs (Intel Xeon).", "r²SCAN single point with electric field gradients on a coarser k-mesh as a check (12 atoms, 486 k-points): 74 s on 4 vCPUs (Intel Xeon).", "r²SCAN single point (12 atoms, 486 k-points): 50 s on 4 vCPUs (Intel Xeon).", "Together these used 14 vCPU-minutes."]}}